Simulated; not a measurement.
{"material": "amorphous SiO₂/largely crystalline HfO₂ with an oxide layer of 50% Al and 50% Ho, at 10.9×10¹⁴ cations/cm²", "family": "thinner and thicker dipole layers between amorphous silica and largely crystalline hafnia", "design": {"dopant": "Al", "codopant": "Ho", "share": 50, "cations": 12}, "added_cations_1e14_per_cm2": {"Al": 5.44, "Ho": 5.44}, "method": "Learned potentials made this structure. NEP89 quenched the two films, and PET-MAD relaxed them, and then, with every mass set to 25 u, melted the middle of the stack at 5000 K, held it at 3200 K for 4.5 ps, cooled it to 1400 K in 9 ps and then to 100 K, and relaxed it. r²SCAN in our DFT code at 500 eV (PAW, Γ point, dipole correction) then relaxed it for up to 12 steps, towards 0.12 eV/Å. Atoms tagged 0 stayed where the potentials put them, and those tagged 2 moved as one body. The undoped stacks' and crystalline oxides' values were calculated beforehand in our DFT code, with the same PAW files. A threshold shift is the vacuum step of a blank, which is the same stack with a layer of HfO₂, less this stack's. The learned potential is poor for open 4f shells, so it melted Y in place of Ho, and only the DFT relaxation tells the two apart. There Ho is trivalent, with its 4f electrons held in the core, so their levels are left out of the gap. The blank's layer has as many cations as this one. What HSE06 adds to the blank is taken from a blank with eight. No cell was tested for whether bonds still join the silica to the hafnia.", "check_against_measurements": "At this dose the method failed its check. With La, Al and Y, mean shifts from the blank were 0.37 V off, where predicting no shift gives 0.29, though the three came out in the measured order. From the stack with no layer, which wasn't the check's zero, they were 0.20 V off. The measured values were interpolated or scaled from other doses, and the other elements and quantities are unchecked at this one. Measured with Al alone, in other stacks: +40 mV for each 10¹⁴/cm² (Suarez-Segovia et al., IEEE Electron Device Letters), and +0.12 V for 0.56 nm of its oxide (Zheng et al., IEEE Transactions on Electron Devices, 2022). No measured shift was compared for Ho.", "limits": "There is no silicon channel, gate metal or fixed charge, and the layer was put at the interface by hand. The potentials have no explicit long-range electrostatics. PET-MAD's energies favour large dipoles more than r²SCAN's do, so it probably exaggerates differences between layers. The slab's free faces can set its gap. The melt's height is fixed by an assumed volume for each oxide, which the added thickness mostly repeats.", "note": "This is one small glass. Its step scatters from glass to glass by 0.6 to 1.2 V, depending on the layer, so only the mean of many is a prediction. A state's shares are as our DFT code divides it among the atoms, and another division would give other shares.", "caution": "Some of these results are doubtful; see the notes after them.", "zero_of_the_shifts": "The blank only adds HfO₂ to HfO₂, which should shift nothing, yet its vacuum step lies 0.41 ± 0.05 V from that of the stack with no layer, for an unknown cause. So the zero of these shifts is unsure by about that much, and those from the blank were mostly more negative than the measured ones. This layer's mean shift is negative from the blank and positive from the stack with no layer, so the calculation doesn't show which way it moves a threshold.", "threshold_shift_of_all_cells_V": {"mean": -0.282, "standard_error": 0.087, "cells": 128, "mean_from_the_stack_with_no_layer": 0.128}, "r2SCAN": {"vacuum_step_hafnia_less_silica_eV": -0.527, "slab_gap_eV": 4.36, "highest_filled_state_shares": {"O": 0.95, "Si": 0.0, "Hf": 0.02, "Ho": 0.01, "Al": 0.01}, "lowest_empty_state_shares": {"O": 0.64, "Si": 0.15, "Hf": 0.05, "Ho": 0.12, "Al": 0.03}, "threshold_shift_V": -1.081, "largest_force_left_eV_per_angstrom": 0.054, "dopants": {"Al": {"effective_coordination_number": 4.19, "oxygen_bond_angstrom": 1.804, "share_of_its_oxygens_on_Si": 0.3, "share_of_its_oxygens_on_Hf": 0.52}, "Ho": {"effective_coordination_number": 5.15, "oxygen_bond_angstrom": 2.253, "share_of_its_oxygens_on_Si": 0.38, "share_of_its_oxygens_on_Hf": 0.54}}, "Si_O_Si_bridges": 40, "oxygens_on_one_Si": 16, "O_O_bonds": 0}, "structure_from_the_learned_potentials": {"cell_angstrom": [10.5, 10.5, 30.0], "elements": "O Si O O O O Si O O O Si O O O Si O O Si O Si O Si O O O Si O Si Si O Si Si O O O O Si O O O O O Si O O O O O Si Si Si Si O O O O O O O O Si O O Si Si Si O O Si O Si O Hf O O O Hf Hf Hf O O O Hf Hf O O O Hf Hf O O Hf O O O O Hf O O Hf Hf Hf O O O O O O Hf O Hf O O O O O Hf O Hf Hf O Hf O Hf O O O O O O Hf O Hf O O O O O Hf Hf O O O O O Ho O O O Al O Al O Ho Al O Al O O O Ho O O Ho Ho O Ho O O O Al O Al O", "tags": "101011110110010110111010100010111101110000100001001010100100000101101100222222211122122112121111122112221122211121212121212121212211221212111211111111111111111111111111111111", "positions_angstrom": [[5.026, 8.548, 15.668], [9.276, 6.598, 8.761], [1.295, 9.973, 10.148], [2.996, 5.014, 5.044], [6.02, 0.547, 15.915], [7.207, 9.186, 12.688], [0.092, 7.426, 13.379], [9.486, 10.063, 11.604], [1.563, 6.036, 6.775], [8.734, 6.033, 10.195], [0.547, 9.658, 11.551], [9.256, 2.443, 7.329], [2.486, 1.594, 8.769], [8.474, 0.689, 13.794], [8.118, 1.306, 7.218], [7.368, 1.068, 11.321], [2.929, 3.931, 10.259], [5.619, 5.34, 8.315], [3.293, 0.798, 11.164], [2.68, 0.278, 9.746], [0.273, 2.042, 17.124], [3.418, 9.474, 7.298], [0.508, 5.848, 13.663], [8.483, 7.932, 8.243], [2.613, 2.52, 13.228], [4.455, 5.193, 5.747], [5.246, 6.572, 5.385], [1.819, 4.564, 6.112], [5.52, 9.711, 16.653], [4.248, 5.209, 7.405], [2.151, 1.536, 12.102], [9.091, 4.569, 10.864], [0.232, 4.514, 10.873], [6.653, 9.211, 17.748], [0.328, 7.123, 8.708], [8.627, 4.517, 12.416], [8.095, 0.014, 12.332], [1.128, 2.176, 10.986], [0.644, 3.569, 8.616], [4.739, 2.2, 7.461], [10.146, 8.079, 6.334], [4.772, 8.794, 6.723], [7.574, 7.986, 13.78], [6.522, 4.073, 7.796], [7.016, 1.912, 6.184], [3.622, 9.763, 8.901], [6.17, 6.789, 7.843], [5.61, 2.757, 10.35], [5.922, 2.996, 6.705], [5.887, 7.631, 6.47], [7.124, 2.114, 10.072], [8.675, 8.676, 6.817], [1.248, 0.215, 12.683], [8.685, 10.321, 6.866], [8.259, 3.326, 10.163], [0.257, 4.085, 6.009], [2.465, 3.141, 6.633], [8.979, 7.337, 13.236], [2.119, 8.528, 7.151], [7.323, 1.287, 8.632], [10.026, 3.853, 7.462], [3.101, 0.407, 6.565], [5.366, 3.873, 5.445], [4.55, 4.009, 10.706], [0.922, 7.451, 7.214], [9.404, 1.13, 17.355], [4.625, 4.398, 12.274], [9.201, 5.213, 7.862], [1.314, 3.533, 10.103], [5.229, 5.249, 9.865], [3.167, 1.871, 7.313], [7.318, 8.254, 5.98], [9.71, 2.528, 23.426], [8.355, 9.532, 24.887], [3.104, 6.028, 24.896], [8.355, 6.028, 24.888], [9.723, 6.027, 23.419], [7.053, 4.276, 24.525], [9.722, 9.529, 23.418], [9.054, 6.023, 21.307], [7.396, 6.54, 16.772], [9.331, 1.122, 18.978], [1.808, 7.778, 24.526], [7.06, 7.779, 24.518], [2.069, 3.994, 15.751], [8.296, 0.792, 22.936], [5.905, 2.53, 24.954], [0.498, 2.536, 19.458], [8.251, 7.871, 20.761], [3.046, 4.271, 22.945], [2.037, 6.525, 17.858], [1.8, 0.78, 24.534], [9.355, 4.157, 19.156], [9.153, 7.432, 19.023], [9.466, 9.513, 21.316], [3.345, 6.481, 15.321], [5.39, 6.603, 15.872], [0.652, 2.528, 24.956], [5.575, 4.276, 23.142], [5.476, 2.818, 19.578], [2.711, 4.446, 20.841], [4.47, 6.029, 23.424], [0.327, 4.276, 23.143], [5.915, 6.034, 24.946], [4.074, 4.351, 19.367], [9.615, 2.513, 21.23], [3.059, 7.78, 22.942], [5.574, 0.782, 23.142], [4.458, 2.53, 23.433], [1.541, 6.186, 20.574], [3.023, 0.806, 20.767], [4.016, 7.758, 19.407], [5.916, 9.527, 24.948], [4.252, 2.662, 21.314], [5.585, 7.78, 23.13], [3.78, 2.228, 16.802], [7.053, 0.781, 24.525], [7.124, 9.821, 20.415], [4.47, 9.53, 23.426], [8.547, 8.155, 17.048], [3.096, 2.531, 24.914], [2.706, 7.852, 20.88], [8.297, 4.269, 22.937], [8.229, 4.204, 20.802], [0.663, 6.032, 24.95], [4.319, 9.534, 21.329], [3.104, 9.531, 24.898], [1.736, 2.559, 21.016], [0.326, 0.783, 23.143], [3.045, 0.792, 22.947], [5.36, 9.3, 19.54], [6.401, 7.451, 20.097], [1.802, 4.276, 24.532], [8.347, 2.53, 24.905], [1.878, 9.613, 20.66], [0.337, 7.779, 23.133], [7.133, 2.334, 20.588], [8.31, 7.781, 22.932], [8.426, 0.727, 20.845], [0.248, 6.004, 18.47], [2.081, 1.212, 18.891], [0.662, 9.526, 24.949], [4.175, 5.991, 21.287], [10.173, 4.802, 16.9], [8.323, 1.954, 16.479], [0.373, 0.236, 14.863], [6.528, 4.772, 19.91], [0.618, 8.512, 14.484], [10.397, 3.089, 14.471], [2.96, 0.784, 17.37], [6.464, 6.781, 13.94], [5.295, 2.713, 16.065], [6.137, 3.136, 17.605], [3.261, 4.749, 17.361], [0.472, 3.489, 16.07], [6.36, 2.565, 14.59], [9.64, 4.577, 13.918], [10.399, 7.443, 16.886], [7.915, 8.68, 15.187], [0.703, 8.1, 11.989], [6.567, 4.479, 13.547], [4.974, 4.499, 15.351], [1.492, 4.168, 18.927], [2.004, 8.006, 16.256], [2.871, 4.635, 13.948], [4.216, 9.962, 17.63], [7.965, 4.43, 17.108], [4.768, 0.882, 19.582], [9.544, 10.175, 16.701], [8.222, 4.679, 14.946], [5.214, 6.133, 19.637], [5.026, 6.102, 17.75], [7.411, 1.277, 15.092], [1.984, 10.346, 16.184]]}, "structure_after_r2SCAN": {"cell_angstrom": [10.5, 10.5, 30.0], "elements": "O Si O O O O Si O O O Si O O O Si O O Si O Si O Si O O O Si O Si Si O Si Si O O O O Si O O O O O Si O O O O O Si Si Si Si O O O O O O O O Si O O Si Si Si O O Si O Si O Hf O O O Hf Hf Hf O O O Hf Hf O O O Hf Hf O O Hf O O O O Hf O O Hf Hf Hf O O O O O O Hf O Hf O O O O O Hf O Hf Hf O Hf O Hf O O O O O O Hf O Hf O O O O O Hf Hf O O O O O Ho O O O Al O Al O Ho Al O Al O O O Ho O O Ho Ho O Ho O O O Al O Al O", "tags": "101011110110010110111010100010111101110000100001001010100100000101101100222222211122122112121111122112221122211121212121212121212211221212111211111111111111111111111111111111", "positions_angstrom": [[4.914, 8.683, 15.524], [9.276, 6.598, 8.761], [1.27, 10.02, 10.085], [2.996, 5.014, 5.044], [5.989, 0.659, 15.713], [7.166, 9.261, 12.536], [0.034, 7.515, 13.274], [9.455, 10.141, 11.493], [1.563, 6.036, 6.775], [8.699, 6.058, 10.175], [0.51, 9.721, 11.482], [9.256, 2.443, 7.329], [2.486, 1.594, 8.769], [8.466, 0.762, 13.697], [8.118, 1.306, 7.218], [7.326, 1.145, 11.284], [2.91, 3.962, 10.223], [5.619, 5.34, 8.315], [3.275, 0.815, 11.154], [2.68, 0.284, 9.738], [0.246, 2.164, 16.935], [3.418, 9.474, 7.298], [0.455, 5.951, 13.572], [8.483, 7.932, 8.243], [2.596, 2.568, 13.194], [4.455, 5.193, 5.747], [5.246, 6.572, 5.385], [1.819, 4.564, 6.112], [5.471, 9.85, 16.473], [4.248, 5.209, 7.405], [2.136, 1.576, 12.082], [9.063, 4.591, 10.826], [0.203, 4.554, 10.843], [6.609, 9.339, 17.55], [0.328, 7.123, 8.708], [8.569, 4.558, 12.354], [8.076, 0.081, 12.249], [1.11, 2.213, 10.967], [0.644, 3.569, 8.616], [4.739, 2.2, 7.461], [10.146, 8.079, 6.334], [4.772, 8.794, 6.723], [7.525, 8.073, 13.63], [6.522, 4.073, 7.796], [7.016, 1.912, 6.184], [3.622, 9.763, 8.901], [6.17, 6.789, 7.843], [5.584, 2.794, 10.288], [5.922, 2.996, 6.705], [5.887, 7.631, 6.47], [7.1, 2.162, 10.035], [8.675, 8.676, 6.817], [1.207, 0.262, 12.623], [8.685, 10.321, 6.866], [8.247, 3.361, 10.096], [0.257, 4.085, 6.009], [2.465, 3.141, 6.633], [8.925, 7.413, 13.1], [2.119, 8.528, 7.151], [7.323, 1.287, 8.632], [10.026, 3.853, 7.462], [3.101, 0.407, 6.565], [5.366, 3.873, 5.445], [4.525, 4.033, 10.676], [0.922, 7.451, 7.214], [9.364, 1.29, 17.2], [4.597, 4.432, 12.229], [9.201, 5.213, 7.862], [1.297, 3.57, 10.103], [5.216, 5.281, 9.855], [3.167, 1.871, 7.313], [7.318, 8.254, 5.98], [9.66, 2.8, 23.239], [8.305, 9.804, 24.7], [3.054, 6.3, 24.709], [8.305, 6.299, 24.701], [9.673, 6.298, 23.232], [7.003, 4.547, 24.338], [9.673, 9.801, 23.231], [9.023, 6.284, 21.117], [7.363, 6.67, 16.628], [9.303, 1.342, 18.816], [1.758, 8.049, 24.339], [7.01, 8.05, 24.331], [2.039, 4.131, 15.625], [8.246, 1.064, 22.749], [5.855, 2.802, 24.767], [0.473, 2.754, 19.28], [8.236, 8.138, 20.575], [2.997, 4.542, 22.758], [2.006, 6.718, 17.668], [1.75, 1.052, 24.346], [9.321, 4.4, 18.97], [9.133, 7.652, 18.845], [9.43, 9.785, 21.134], [3.29, 6.592, 15.147], [5.342, 6.75, 15.712], [0.602, 2.8, 24.769], [5.526, 4.547, 22.954], [5.444, 3.056, 19.415], [2.685, 4.67, 20.66], [4.42, 6.3, 23.237], [0.277, 4.547, 22.956], [5.865, 6.305, 24.759], [4.036, 4.569, 19.184], [9.582, 2.777, 21.04], [3.009, 8.052, 22.755], [5.524, 1.054, 22.955], [4.408, 2.801, 23.246], [1.523, 6.419, 20.381], [2.994, 1.036, 20.581], [4.001, 7.991, 19.214], [5.866, 9.798, 24.761], [4.208, 2.931, 21.129], [5.535, 8.051, 22.943], [3.739, 2.368, 16.592], [7.003, 1.053, 24.338], [7.121, 10.077, 20.161], [4.42, 9.802, 23.239], [8.493, 8.294, 16.882], [3.046, 2.803, 24.727], [2.688, 8.083, 20.687], [8.247, 4.541, 22.75], [8.197, 4.466, 20.621], [0.613, 6.303, 24.763], [4.294, 9.782, 21.142], [3.054, 9.803, 24.711], [1.699, 2.789, 20.832], [0.276, 1.054, 22.956], [2.995, 1.064, 22.76], [5.334, 9.54, 19.358], [6.382, 7.696, 19.937], [1.752, 4.547, 24.345], [8.297, 2.802, 24.718], [1.86, 9.844, 20.465], [0.287, 8.05, 22.946], [7.097, 2.599, 20.431], [8.26, 8.052, 22.745], [8.38, 0.989, 20.671], [0.207, 6.195, 18.27], [2.061, 1.428, 18.71], [0.612, 9.797, 24.762], [4.15, 6.239, 21.093], [10.145, 4.946, 16.709], [8.269, 2.107, 16.343], [0.33, 0.36, 14.768], [6.509, 5.018, 19.698], [0.527, 8.647, 14.348], [10.353, 3.188, 14.335], [2.924, 0.945, 17.196], [6.409, 6.881, 13.784], [5.257, 2.867, 15.909], [6.091, 3.314, 17.437], [3.21, 4.958, 17.205], [0.446, 3.618, 15.914], [6.327, 2.698, 14.443], [9.592, 4.686, 13.839], [10.348, 7.581, 16.686], [7.844, 8.79, 15.026], [0.66, 8.157, 11.879], [6.536, 4.601, 13.455], [4.927, 4.643, 15.197], [1.464, 4.381, 18.737], [1.962, 8.131, 16.05], [2.88, 4.736, 13.855], [4.214, 10.176, 17.478], [7.931, 4.591, 16.999], [4.742, 1.126, 19.419], [9.483, 10.324, 16.557], [8.168, 4.796, 14.852], [5.19, 6.383, 19.457], [4.977, 6.298, 17.582], [7.381, 1.412, 14.951], [1.943, 10.448, 16.056]]}, "notes_on_the_results": {"known_limit": "Where our DFT code holds a lanthanide's 4f shell in the core, it uses pslibrary's PAW files with an added f projector. That projector was set by agreement with VASP, so a repeat in VASP isn't wholly independent. "}, "run_times": ["melt and quench of 2 cells with the learned potential PET-MAD, 64 runs (174 atoms): 2,247 to 5,195 s each on 4 vCPUs (AMD EPYC, Intel Xeon).", "r²SCAN relaxation in our DFT code, 128 runs (174 atoms): 154 to 872 s each on 16 vCPUs (AMD EPYC, Intel Xeon).", "HSE06 single point in our DFT code, 4 runs (174 atoms): 819 to 1,365 s each on 16 vCPUs (AMD EPYC, Intel Xeon)."]}